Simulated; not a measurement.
{"formula": "SrAuGa", "space_group": "P-6m2", "property": "electric field gradients and quadrupole couplings", "method": {"name": "r²SCAN", "program": "dft", "known_error": "These runs use's own PAW data, which differ from the ground state's."}, "notes": ["The gradients are for atoms at rest. Vzz is the tensor's principal value of largest size. A coupling is the size of eQVzz/h, for the isotope's tabulated quadrupole moment Q (Stone, IAEA, INDC(NDS)-0833, 2021).", "Spin–orbit coupling is left out, which can move the gradients at and beside Au. In our tests it moved some heavy elements' by next to nothing, and Bi's in Bi₂Se₃ by over half."], "caution": "Some of these results are doubtful; see the notes after them.", "structure": {"cell": {"a": 4.547, "c": 4.205}, "sites": [["Sr", "1a", 0, 0, 0], ["Au", "1d", "1/3", "2/3", 0.5], ["Ga", "1f", "2/3", "1/3", 0.5]], "relaxed_in": "r²SCAN", "starting_structure": "a calculated one from the Alexandria database"}, "values": {"sites": {"Sr": {"Vzz_1e21_V_per_m2": -2.27, "asymmetry": 0.0, "isotope": "87Sr", "quadrupole_coupling_size_MHz": 16.8, "highest_NQR_line_MHz": 2.8}, "Au": {"Vzz_1e21_V_per_m2": 37.9, "asymmetry": 0.0, "Vzz_axis": "along c", "isotope": "197Au", "quadrupole_coupling_size_MHz": 502, "highest_NQR_line_MHz": 251}, "Ga": {"Vzz_1e21_V_per_m2": 9.32, "asymmetry": 0.0, "isotope": "69Ga", "quadrupole_coupling_size_MHz": 38.5, "highest_NQR_line_MHz": 19.3}}}, "ground_state": {"method": "r²SCAN", "program": "dft", "energy_above_hull_meV_per_atom": 11, "magnetic_order": "none"}, "notes_on_the_results": {"notes": ["By Löwdin's projections in the DFT code, Au's d orbitals hold 9.61 electrons, and dxy + dx²−y² − (dxz + dyz)/2 − dz² is −0.07, with z along the axis of Vzz. These counts move charge from anions to cations, so they compare only between sites with like neighbours, and to about 0.03 electron. A positive imbalance makes Vzz more positive, but uneven p orbitals, which aren't counted, often outweigh it.", "The gradient at Au is less sure than the known error says. Those of linear gold(I) were 11 to 38% too small, and those of square-planar gold(III) up to 1.9 mm/s off, most of all where the measured one is near zero.", "At Sr and Ga, a coarser mesh of k-points may change the gradient by up to a quarter, or by 0.04 × 10²¹ V/m² where it is small.", "The remaining notes are on the crystal's structure and ground state.", "The crystal lies 11 meV per atom above another structure of this formula, one from OQMD in space group Imm2."]}, "run_times": {"this_property": ["r²SCAN single point with electric field gradients (3 atoms, 16,875 k-points): 2.0 min on 4 vCPUs (Intel Xeon).", "r²SCAN single point with electric field gradients on a coarser k-mesh as a check (3 atoms, 6,480 k-points): 27 s on 4 vCPUs (Intel Xeon).", "r²SCAN single point (3 atoms, 3,600 k-points): 20 s on 4 vCPUs (AMD EPYC).", "Together these used 11 vCPU-minutes."]}}